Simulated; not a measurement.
{"formula": "Mo2RuB2", "space_group": "Pnnm", "property": "core-level shift in X-ray photoemission", "of": {"line": "B 1s", "reference": "ZrB₂, in space group 191"}, "method": {"name": "r²SCAN without spin–orbit coupling, with a core electron lifted to the Fermi level on one atom in a supercell of 80 atoms, and the valence electrons relaxed (ΔSCF). Our own script subtracts the reference crystal's result", "program": "VASP 6.6.1", "known_error": "In our tests on 43 lines of metals it missed the measured shifts by 0.3 eV on average, and Pd's and Pt's in intermetallics were about 0.6 too high."}, "notes": ["The sites of B are numbered as the structure lists them, and a value without a site is the mean over its atoms.", "A positive shift is a higher binding energy than the reference's. The initial-state part is from the level's depth in the ground state, and the screening part is positive where the hole is screened less well than in the reference. Satellites, vibrations and surfaces are left out.", "The level's depth is from the crystal's own cell, and the screening part from two runs of the supercell with the same settings, with the hole and without. There the hole's atom is a species of its own, and the others may have softer PAW files.", "The reference was calculated at its measured structure."], "structure": {"cell": {"a": 7.473, "b": 9.578, "c": 3.077}, "sites": [["Mo", "4g", 0.0775, 0.1389, 0], ["Mo", "4g", 0.3075, 0.8693, 0], ["Ru", "4g", 0.1187, 0.6069, 0], ["B", "4g", 0.3788, 0.2662, 0], ["B", "4g", 0.3857, 0.46, 0]], "relaxed_in": "r²SCAN", "starting_structure": "a calculated one from the Materials Project"}, "values": {"binding_energy_from_the_fermi_level_eV": 188.24, "binding_energy_shift_eV": 0.34, "initial_state_part_eV": 0.52, "screening_part_eV": -0.18, "binding_energy_from_the_fermi_level_by_site_eV": {"B1": 188.18, "B2": 188.3}, "binding_energy_shift_by_site_eV": {"B1": 0.28, "B2": 0.4}, "initial_state_part_by_site_eV": {"B1": 0.49, "B2": 0.56}, "screening_part_by_site_eV": {"B1": -0.2, "B2": -0.16}, "counted_from": "the Fermi level", "reference_counted_from": "the Fermi level"}, "ground_state": {"method": "r²SCAN", "program": "our DFT code", "energy_above_hull_meV_per_atom": 15, "magnetic_order": "none"}, "run_times": {"this_property": ["VASP, r²SCAN ground state with its core levels, 2 runs: 29 s (3 atoms, 8,379 k-points) and 7.3 min (20 atoms, 400 k-points) on 16 vCPUs (AMD EPYC).", "VASP, r²SCAN ΔSCF core-level binding energy from a ground state and a core-hole run, 3 runs: from 12 min (81 atoms, 48 k-points) to 23 min (80 atoms, 32 k-points) on 16 vCPUs (AMD EPYC), summing to 58 min.", "Together these used 18 vCPU-hours.", "Its runs, timed or not, include those on its reference."]}}